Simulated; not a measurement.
{"formula": "Sr2VWO6", "space_group": "C2/m", "property": "magnetocrystalline anisotropy and orbital moments", "method": {"name": "r²SCAN with spin–orbit coupling, by second variation with a local stand-in for r²SCAN's exchange–correlation kernel in the spins' response", "program": "dft", "known_error": "On insulators with first-row d³ or high-spin d⁵ ions in our tests, it missed the measured anisotropy by up to 0.35 meV per magnetic atom."}, "notes": ["The finest k-mesh has 1,344 points, with 139 empty bands and a smearing of 0.1 eV.", "In the calculated order, spins are parallel out to 3.93 Å, and opposed in all of the V–W pairs at 3.99 Å and in none of the V–V pairs at 5.56 Å. The real crystal's pattern can be another.", "The remaining notes are on the crystal's structure and ground state.", "The crystal's structure is within 0.1 Å of space group I4/m.", "The gap in r²SCAN+U may be too narrow, but a U on Mo or W can also open a gap in a crystal that is really a metal.", "The magnetic orders were compared without spin–orbit coupling, which is strong on W, and can change which is lowest.", "r²SCAN+U can choose the wrong magnetic order, or give one to a crystal that really has none."], "caution": "Some of these results are doubtful; see the notes after them.", "values": {"anisotropy_constant_MJ_per_m3": null}, "structure": {"cell": {"a": 7.858, "b": 7.977, "c": 5.561, "beta": 135.04}, "sites": [["Sr", "4g", 0, 0.2512, 0], ["V", "2c", 0, 0, 0.5], ["W", "2d", 0, 0.5, 0.5], ["O", "4h", 0, 0.2497, 0.5], ["O", "4i", 0.2294, 0, 0.4409], ["O", "4i", 0.2794, 0, 0.998]], "relaxed_in": "r²SCAN+U (U = 1 eV on V and 3 eV on W)", "starting_structure": "a calculated one from the Alexandria database"}, "ground_state": {"method": "r²SCAN+U", "program": "dft", "energy_above_hull_meV_per_atom": 0, "magnetic_order": "antiferromagnetic"}, "notes_on_the_results": {"notes": ["None of the figures below is given as a value, since r²SCAN loses the gap that the crystal has in its ground state.", "Spin–orbit coupling is added to the collinear state by second variation. In r²SCAN the spin moments within atomic spheres are V ±1.61, W ±0.08 μB. This calculation leaves out the U, so its moments and gap differ from the ground state's. The magnetic atoms are taken to be those of V and W.", "The easiest direction comes out as [1 −0.01 0.72]. Spins along [0.22 −0.01 1] cost 0.149 meV per magnetic atom more, and along [0.01 1 0.03], the hardest, 0.255. The barrier between the first two is K = 0.388 MJ/m³, to within about 0.056 from the k-points and their smearing.", "Orbital moments within atomic spheres, in second variation, with the spins along [1 −0.01 0.72] and then along [0.22 −0.01 1], and positive where parallel to the atom's spin: V −0.032 and −0.027; W −0.017 and −0.009 μB.", "The remaining notes are on the crystal's structure and ground state.", "The lowest calculated mixture of competing phases rests on the fitted energy of W, with which that metal's compounds are usually off by 0.1 eV for each of its atoms, and seldom by over 0.3. Alloys and other metal-rich compounds of W are left out in r²SCAN+U, and one of them might lower the mixture."]}, "run_times": {"this_property": ["r²SCAN single point with force-theorem magnetic anisotropy, 3 runs (20 atoms, spin-polarised): from 71 s (64 k-points) to 7.6 min (168 k-points, 1,344-point k-mesh for the non-self-consistent bands) on 16 vCPUs (AMD EPYC), summing to 11 min.", "pymatgen, Ewald sums of magnetic dipoles: 1 s on 4 vCPUs (AMD EPYC).", "Together these used 2.8 vCPU-hours."]}}